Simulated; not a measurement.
{"formula": "VBr3", "space_group": "P-1", "property": "infrared spectrum", "method": {"name": "r²SCAN+U+rVV10 (U = 1 eV on V), from the harmonic vibrations at Γ and the Born charges, with those charges from Berry phases, and with the electronic permittivity in HSE06", "program": "dft", "known_error": "In our tests of r²SCAN on 200 measured infrared and Raman lines of 41 crystals, half of the frequencies were within 1.6% and nine in ten within 7%, soft ones worst, but no intensity was compared with a measurement; none of those tests was on a magnet."}, "notes": ["In our tests HSE06's electronic permittivity was 5% below the measured one in MnO, and 7 to 25% below PBEsol+U's in four oxides.", "By symmetry, the optical modes are 12Ag, seen in Raman spectra alone; and 9Au, seen in infrared spectra alone.", "Only a few kinds of bond are examined in naming a mode's motion, so it may also stretch others.", "The lines are at their harmonic, transverse frequencies. Stability away from Γ wasn't calculated. Intensities are areas, averaged over directions and for a mole of the formula as it's written. A relative one has the largest as 100, and is null where symmetry forbids the line. Only the main shares of the kinetic energy are given.", "The remaining notes are on the crystal's structure and ground state.", "In our tests on five chlorides and bromides, the gap in r²SCAN with a U was up to 1.5 eV too narrow.", "r²SCAN+U+rVV10 can choose the wrong magnetic order, or give one to a crystal that really has none.", "With a U, an order of the d orbitals can distort a crystal far more than it really does."], "caution": "The crystal's structure or ground state is in some doubt; see the notes after the results.", "structure": {"cell": {"a": 6.395, "b": 6.395, "c": 7.148, "alpha": 90.1, "beta": 116.46, "gamma": 118.97}, "sites": [["V", "2i", 0.1714, 0.3291, 0.0008], ["Br", "2i", 0.0097, 0.4313, 0.2367], ["Br", "2i", 0.3057, 0.08, 0.2385], ["Br", "2i", 0.3384, 0.2735, 0.7612]], "relaxed_in": "r²SCAN+U+rVV10 (U = 1 eV on V)", "starting_structure": "a calculated one from the Materials Cloud three-dimensional crystals database, as copied in the data set Massive Atomic Diversity"}, "values": {"infrared_active_lines": 9, "strongest_line_cm-1": 239, "its_intensity_km_per_mol": 321, "total_intensity_km_per_mol": 698, "highest_polar_longitudinal_frequency_cm-1": 321, "lines": [{"frequency_cm-1": 62, "symmetry": "Ag", "relative_intensity": null, "raman_active": true, "kinetic_energy": "Br 100%"}, {"frequency_cm-1": 64, "symmetry": "Ag", "relative_intensity": null, "raman_active": true, "kinetic_energy": "Br 99%"}, {"frequency_cm-1": 78, "symmetry": "Au", "relative_intensity": 0, "raman_active": false, "kinetic_energy": "Br 97%"}, {"frequency_cm-1": 91, "symmetry": "Ag", "relative_intensity": null, "raman_active": true, "kinetic_energy": "Br 100%"}, {"frequency_cm-1": 102, "symmetry": "Au", "relative_intensity": 0, "raman_active": false, "kinetic_energy": "Br 93%"}, {"frequency_cm-1": 109, "symmetry": "Au", "relative_intensity": 2, "raman_active": false, "kinetic_energy": "Br 92%"}, {"frequency_cm-1": 112, "symmetry": "Ag", "relative_intensity": null, "raman_active": true, "kinetic_energy": "Br 70%, V 30%"}, {"frequency_cm-1": 131, "symmetry": "Ag", "relative_intensity": null, "raman_active": true, "kinetic_energy": "Br 79%, V 21%"}, {"frequency_cm-1": 137, "symmetry": "Ag", "relative_intensity": null, "raman_active": true, "kinetic_energy": "Br 95%"}, {"frequency_cm-1": 138, "symmetry": "Ag", "relative_intensity": null, "raman_active": true, "kinetic_energy": "Br 92%"}, {"frequency_cm-1": 144, "symmetry": "Ag", "relative_intensity": null, "raman_active": true, "kinetic_energy": "Br 99%"}, {"frequency_cm-1": 146, "symmetry": "Au", "relative_intensity": 2, "raman_active": false, "kinetic_energy": "Br 100%"}, {"frequency_cm-1": 153, "symmetry": "Au", "relative_intensity": 0, "raman_active": false, "kinetic_energy": "Br 99%"}, {"frequency_cm-1": 179, "symmetry": "Ag", "relative_intensity": null, "raman_active": true, "kinetic_energy": "Br 100%"}, {"frequency_cm-1": 182, "symmetry": "Au", "relative_intensity": 4, "raman_active": false, "kinetic_energy": "Br 98%"}, {"frequency_cm-1": 219, "symmetry": "Au", "relative_intensity": 78, "raman_active": false, "kinetic_energy": "V 76%, Br 24%", "motion": "stretches V–Br"}, {"frequency_cm-1": 222, "symmetry": "Ag", "relative_intensity": null, "raman_active": true, "kinetic_energy": "V 72%, Br 28%", "motion": "stretches V–Br"}, {"frequency_cm-1": 239, "symmetry": "Au", "relative_intensity": 100, "raman_active": false, "kinetic_energy": "V 72%, Br 28%", "motion": "stretches V–Br"}, {"frequency_cm-1": 263, "symmetry": "Ag", "relative_intensity": null, "raman_active": true, "kinetic_energy": "V 78%, Br 22%", "motion": "stretches V–Br"}, {"frequency_cm-1": 265, "symmetry": "Ag", "relative_intensity": null, "raman_active": true, "kinetic_energy": "V 84%, Br 16%", "motion": "stretches V–Br"}, {"frequency_cm-1": 300, "symmetry": "Au", "relative_intensity": 31, "raman_active": false, "kinetic_energy": "V 79%, Br 21%", "motion": "stretches V–Br"}]}, "ground_state": {"method": "r²SCAN+U+rVV10", "program": "dft", "energy_above_hull_meV_per_atom": 0, "magnetic_order": "ferromagnetic", "kind_of_order_is_decided_in_this_method": false}, "notes_on_the_results": {"notes": ["The Born charges, as means over directions and each element's atoms, are 2.94 for V and −0.98 for Br. A line's dipole needn't follow from the mean Born charges, since their principal values run from 1.65 to 3.76 for V and from −1.91 to −0.21 for Br.", "The remaining notes are on the crystal's structure and ground state.", "The crystal's relaxation began in space group R-3 with 8 atoms in the primitive cell, and didn't keep that symmetry.", "Only estimates put some other structures of this formula higher, so one may still be lower. They rest partly on a stored DFT result in the DFT code's r²SCAN+U, shifted by a fit to the scale of the DFT code's r²SCAN+U+rVV10, and partly on structures that a learned potential relaxed, and DFT didn't.", "The magnetic order is undecided, since the lowest states are too close to rank with confidence.", "The gap depends on the order: in r²SCAN+U+rVV10 and on the same k-points, another state, with opposed spins and no net moment, has a gap that is 0.31 eV wider."]}, "run_times": {"this_property": ["r²SCAN+U+rVV10 finite-difference Γ-point phonons with their ground state (8 atoms, 5×5×5 k-mesh, spin-polarised): 6.0 min on 16 vCPUs (AMD EPYC).", "r²SCAN+U+rVV10 single point with Berry-phase polarisation, 25 runs (8 atoms, 6×6×6 k-mesh, spin-polarised): 16 to 40 s each on 16 vCPUs, summing to 13 min.", "HSE06 single point (8 atoms, 48 k-points, spin-polarised): 8.9 min on 16 vCPUs (AMD EPYC).", "HSE06 DFPT permittivity and Born charges with their ground state (8 atoms, 48 k-points, 4×4×4 k-mesh for the field's response in a reduced basis, 6×6×6 k-mesh for the sum of the electric susceptibility, 2×2×2 k-mesh for the exact exchange in that response, spin-polarised): 93 min on 32 vCPUs (AMD EPYC).", "Together these used 57 vCPU-hours."]}}